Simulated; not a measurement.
{"formula": "GaCrTaO6", "space_group": "P4_2nm", "property": "refractive index and optical absorption", "method": {"name": "r²SCAN+U by independent particles, moved to HSE06's gap, without excitons, local fields, phonons or spin–orbit coupling", "program": "dft", "known_error": "We have no test on magnets, and in our tests on 54 other crystals with direct gaps over 1.2 eV, it missed the refractive index measured below the gap by 3% on average."}, "notes": ["HSE06 can hold up moments and open a false gap in a compound that is really a metal, as many with one d electron or a mixed valence are.", "The onsets share the error of HSE06's gap. In our tests on 44 magnetic insulators of 3d metals, HSE06 missed the measured gap, mostly an edge of absorption, by 0.7 eV on average, and was usually too wide.", "Coordinates of k are in the reciprocal axes of the conventional cell.", "The remaining notes are on the crystal's structure and ground state.", "r²SCAN+U can choose the wrong magnetic order, or give one to a crystal that really has none."], "caution": "Some of these results are doubtful; see the notes after them.", "structure": {"cell": {"a": 4.56, "c": 8.979}, "sites": [["Ga", "2a", 0, 0, 0], ["Cr", "2a", 0, 0, 0.3315], ["Ta", "2a", 0, 0, 0.6624], ["O", "4c", 0.1937, 0.1937, 0.1705], ["O", "4c", 0.1968, 0.1968, 0.4971], ["O", "4c", 0.2061, 0.2061, 0.8316]], "relaxed_in": "r²SCAN+U (U = 1 eV on Cr)", "starting_structure": "a calculated one from the Alexandria database"}, "values": {"refractive_index_at_long_wavelengths": 2.42, "electronic_permittivity": 5.84, "refractive_index_at_589_nm": 2.74, "refractive_index_at_589_nm_by_polarisation": {"across c": 2.72, "along c": 2.78}, "birefringence_at_long_wavelengths": 0.029, "birefringence_at_589_nm": 0.059, "abbe_number": null, "onset_of_direct_absorption_at_1_per_μm_eV": 1.82, "onset_above_band_gap_eV": 0.0, "onset_of_direct_absorption_at_10_per_μm_eV": 2.33, "direct_absorption_at_589_nm_per_μm": 3.9, "efficiency_of_an_ideal_solar_cell_0.5_μm_thick_by_direct_absorption_percent": 26.3}, "ground_state": {"method": "r²SCAN+U", "program": "dft", "energy_above_hull_meV_per_atom": 58, "magnetic_order": "ferromagnetic", "kind_of_order_is_decided_in_this_method": false}, "notes_on_the_results": {"notes": ["Every transition is moved up by 1.31 eV, which makes the least direct gap 1.82 eV, as in HSE06. That is also its band gap.", "The transition across r²SCAN+U's least direct gap, at a point near k = (0, 0, 0.42), is weak: its Kane energy 2|p|²/m is 0.05 eV, as a mean over polarisations (0.07 across c and 0.00 along c). That is summed over the 2 transitions within about 0.03 eV of the lowest. The first transition at that point whose mean Kane energy is 1 eV or more lies 3.01 eV higher.", "Some polarisation reaches 1 per μm at 1.82 eV, and at 1.96 eV all of them do, a spread of 0.15 eV. By axis, it is first reached at 1.82 eV across c and 1.96 eV along c.", "Up to 9 eV, the mean ε₂, smoothed by 0.1 eV, has peaks of 4.4 at 2.8 eV and 7.9 at 7.2 eV.", "Light of 589 nm lies above the direct gap, so the index there is the real part of a complex one, which we haven't tested and which can change fast with the wavelength. The mean index rises by 0.0879 from 656 to 486 nm, for an Abbe number of 19.8, which doesn't count, since the crystal absorbs at or near those wavelengths.", "Sunlight (AM1.5G) offers 19.2 mA/cm² above the band gap of 1.82 eV, of which a film 500 nm thick on a mirror, with no reflection at its front, absorbs 18.8. With only the radiative loss of a perfect absorber with that gap, a film's efficiency would be 26.3%. That is as uncertain as the absorption near the edge.", "The shift exceeds the gap that it corrects, so the strength of the absorption near the edge is uncertain. Where that absorption is strong, the index is uncertain too, even at long wavelengths. In a magnet one shift for all transitions is crude, and those within an ion's own shell, which colour many such crystals, are missing.", "The remaining notes are on the crystal's structure and ground state.", "The magnetic order is undecided, since the lowest states are too close to rank with confidence.", "The gap depends on the order: in r²SCAN+U and on the same k-points, another state, with opposed spins and no net moment, has a gap that is 0.32 eV wider.", "In our tests on oxides of tetravalent or pentavalent Cr, so narrow a gap in r²SCAN with a U was typically a quarter of HSE06's. So it may be several times too narrow, though the only one that we could set against measurement was too wide."]}, "run_times": {"this_property": ["HSE06 single point with band energies (18 atoms, 75 k-points, bands at 4 k-points, spin-polarised): 56 s on 16 vCPUs (AMD EPYC).", "r²SCAN+U single point with independent-particle optics (18 atoms, 256 k-points, 144 bands, k·p interpolation between the k-points, spin-polarised): 48 s on 16 vCPUs (AMD EPYC).", "r²SCAN+U single point with independent-particle optics (18 atoms, 256 k-points, 1 k-point for the optics, 43 empty bands, spin-polarised): 45 s on 16 vCPUs (AMD EPYC).", "Together these used 40 vCPU-minutes."]}}